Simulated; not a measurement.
{"series": "A free film of anatase (I4₁/amd) TiO2 with (100) faces, at its crystal's own lattice, bare", "what_changes": "the thickness", "about": "These values are gathered from the members' own records, and the series may have further members that aren't given here. A pair of members is compared in the methods that have both. The methods disagree on it if two put it in opposite orders, each by more than any stated margin, and it's otherwise too close to tell if one is within that margin. Signs are counted likewise. A percentage is null where the mean size is within the margin. Agreement between methods doesn't show that they're right.", "quantities": [{"quantity": "the mean surface energy of its two faces, in J/m²", "methods_and_checks": ["Single points, in VASP unless another code is named, on r²SCAN+rVV10 structures that the learned potential PET-MAD searched, at 0 K with static nuclei. One-shot HSE06 is HSE06's energy and levels on r²SCAN+rVV10's orbitals, without self-consistency. r²SCAN+rVV10's bare surface energies, as means over Wulff shapes, against 17 measured on oxides, nearly all by calorimetry on powders: 28% off on average (our mark is 25%), and 7 are too large in size; the changes between them are 79% off (mark 50%), and 37 of 49 go the right way. This missed our marks. The measurements disagree too: monoclinic ZrO2 has 3.45 J/m² by its heat of solution (Radha et al., 2009), and 1.93 by that of adsorbing water (Drazin and Castro, 2015). r²SCAN+rVV10's shifts of the outer atoms, against 18 from diffraction on TiO2, Al2O3, MgO and ZnO: 64% off on average (our mark is 40%), and 12 are too large in size; 16 of 18 have the right sign. This missed our marks. A search with twice the effort, from another seed, found a lower form, by over 0.02 J/m², in 0 of 40 bare films that keep their phase. The largest gain was 0.00 J/m², or 0% of their mean surface energy. The records give the forms so found, but a film with no such start may have missed as much."], "members": [{"member": "3 layers", "note": "A film that we count as having left this phase is 0.01 J/m² lower in r²SCAN+rVV10.", "r²SCAN+rVV10": 1.04, "r²SCAN": 0.869, "PBEsol": 0.782, "LDA": 0.994, "one-shot HSE06": 0.777, "HSE06": 0.787}, {"member": "4 layers", "r²SCAN+rVV10": 0.904, "r²SCAN": 0.726, "PBEsol": 0.632, "LDA": 0.831, "one-shot HSE06": 0.624, "HSE06": 0.634}, {"member": "6 layers", "r²SCAN+rVV10": 0.946, "r²SCAN": 0.762, "PBEsol": 0.671, "LDA": 0.882, "one-shot HSE06": 0.666}, {"member": "7 layers", "r²SCAN+rVV10": 1.002, "r²SCAN": 0.817, "PBEsol": 0.73, "LDA": 0.949, "one-shot HSE06": 0.728}, {"member": "8 layers", "r²SCAN+rVV10": 0.969, "r²SCAN": 0.783, "PBEsol": 0.693, "LDA": 0.907, "one-shot HSE06": 0.688}, {"member": "9 layers", "r²SCAN+rVV10": 0.989, "r²SCAN": 0.803, "PBEsol": 0.715, "LDA": 0.93, "one-shot HSE06": 0.711}, {"member": "12 layers", "r²SCAN+rVV10": 0.978, "r²SCAN": 0.791, "PBEsol": 0.702, "LDA": 0.919, "one-shot HSE06": 0.699}], "agreement": {"margin": 0.02, "all methods": {"on_each_member's_sign": {"agree": 7, "disagree": 0}, "on_each_pair's_order": {"agree": 17, "disagree": 0, "too_close_to_tell": 4}}, "r²SCAN against r²SCAN+rVV10": {"on_each_member's_sign": {"agree": 7, "disagree": 0}, "on_each_pair's_order": {"agree": 17, "disagree": 0, "too_close_to_tell": 4}, "mean_difference": -0.182, "mean_absolute_difference_as_percent_of_the_mean_size": 18.7, "mean_absolute_difference_in_changes_between_members_as_percent_of_their_mean_size": 12.2}, "PBEsol against r²SCAN+rVV10": {"on_each_member's_sign": {"agree": 7, "disagree": 0}, "on_each_pair's_order": {"agree": 17, "disagree": 0, "too_close_to_tell": 4}, "mean_difference": -0.272, "mean_absolute_difference_as_percent_of_the_mean_size": 27.9, "mean_absolute_difference_in_changes_between_members_as_percent_of_their_mean_size": 12.0}, "LDA against r²SCAN+rVV10": {"on_each_member's_sign": {"agree": 7, "disagree": 0}, "on_each_pair's_order": {"agree": 17, "disagree": 0, "too_close_to_tell": 4}, "mean_difference": -0.0594, "mean_absolute_difference_as_percent_of_the_mean_size": 6.1, "mean_absolute_difference_in_changes_between_members_as_percent_of_their_mean_size": 19.6}, "one-shot HSE06 against r²SCAN+rVV10": {"on_each_member's_sign": {"agree": 7, "disagree": 0}, "on_each_pair's_order": {"agree": 17, "disagree": 0, "too_close_to_tell": 4}, "mean_difference": -0.276, "mean_absolute_difference_as_percent_of_the_mean_size": 28.3, "mean_absolute_difference_in_changes_between_members_as_percent_of_their_mean_size": 12.6}, "HSE06 against r²SCAN+rVV10": {"on_each_member's_sign": {"agree": 2, "disagree": 0}, "on_each_pair's_order": {"agree": 1, "disagree": 0}, "mean_difference": -0.262, "mean_absolute_difference_as_percent_of_the_mean_size": 26.9, "mean_absolute_difference_in_changes_between_members_as_percent_of_their_mean_size": 12.5}}}, {"quantity": "the film's energy over the compound's usual crystal, in meV per cation", "methods_and_checks": ["Single points, in VASP unless another code is named, on r²SCAN+rVV10 structures that the learned potential PET-MAD searched, at 0 K with static nuclei. One-shot HSE06 is HSE06's energy and levels on r²SCAN+rVV10's orbitals, without self-consistency. r²SCAN+rVV10's bare surface energies, as means over Wulff shapes, against 17 measured on oxides, nearly all by calorimetry on powders: 28% off on average (our mark is 25%), and 7 are too large in size; the changes between them are 79% off (mark 50%), and 37 of 49 go the right way. This missed our marks. The measurements disagree too: monoclinic ZrO2 has 3.45 J/m² by its heat of solution (Radha et al., 2009), and 1.93 by that of adsorbing water (Drazin and Castro, 2015). r²SCAN+rVV10's shifts of the outer atoms, against 18 from diffraction on TiO2, Al2O3, MgO and ZnO: 64% off on average (our mark is 40%), and 12 are too large in size; 16 of 18 have the right sign. This missed our marks. A search with twice the effort, from another seed, found a lower form, by over 0.02 J/m², in 0 of 40 bare films that keep their phase. The largest gain was 0.00 J/m², or 0% of their mean surface energy. The records give the forms so found, but a film with no such start may have missed as much."], "members": [{"member": "3 layers", "note": "A film that we count as having left this phase is 0.01 J/m² lower in r²SCAN+rVV10.", "r²SCAN+rVV10": 774.4, "r²SCAN": 607.6, "PBEsol": 522.1, "LDA": 708.4, "one-shot HSE06": 491.2, "HSE06": 497.3}, {"member": "4 layers", "r²SCAN+rVV10": 503.0, "r²SCAN": 365.1, "PBEsol": 291.1, "LDA": 430.3, "one-shot HSE06": 259.5, "HSE06": 264.4}, {"member": "6 layers", "r²SCAN+rVV10": 349.7, "r²SCAN": 242.8, "PBEsol": 187.8, "LDA": 294.3, "one-shot HSE06": 158.8}, {"member": "7 layers", "r²SCAN+rVV10": 317.2, "r²SCAN": 219.5, "PBEsol": 170.7, "LDA": 268.6, "one-shot HSE06": 142.9}, {"member": "8 layers", "r²SCAN+rVV10": 267.6, "r²SCAN": 177.3, "PBEsol": 130.9, "LDA": 218.6, "one-shot HSE06": 102.6}, {"member": "9 layers", "r²SCAN+rVV10": 242.4, "r²SCAN": 157.9, "PBEsol": 114.9, "LDA": 196.3, "one-shot HSE06": 86.9}, {"member": "12 layers", "r²SCAN+rVV10": 178.6, "r²SCAN": 105.5, "PBEsol": 68.0, "LDA": 136.1, "one-shot HSE06": 40.2}], "agreement": {"margin": 3.0, "all methods": {"on_each_member's_sign": {"agree": 7, "disagree": 0}, "on_each_pair's_order": {"agree": 21, "disagree": 0}}, "r²SCAN against r²SCAN+rVV10": {"on_each_member's_sign": {"agree": 7, "disagree": 0}, "on_each_pair's_order": {"agree": 21, "disagree": 0}, "mean_difference": -108.0, "mean_absolute_difference_as_percent_of_the_mean_size": 28.8, "mean_absolute_difference_in_changes_between_members_as_percent_of_their_mean_size": 16.9}, "PBEsol against r²SCAN+rVV10": {"on_each_member's_sign": {"agree": 7, "disagree": 0}, "on_each_pair's_order": {"agree": 21, "disagree": 0}, "mean_difference": -164.0, "mean_absolute_difference_as_percent_of_the_mean_size": 43.6, "mean_absolute_difference_in_changes_between_members_as_percent_of_their_mean_size": 25.9}, "LDA against r²SCAN+rVV10": {"on_each_member's_sign": {"agree": 7, "disagree": 0}, "on_each_pair's_order": {"agree": 21, "disagree": 0}, "mean_difference": -54.3, "mean_absolute_difference_as_percent_of_the_mean_size": 14.4, "mean_absolute_difference_in_changes_between_members_as_percent_of_their_mean_size": 5.7}, "one-shot HSE06 against r²SCAN+rVV10": {"on_each_member's_sign": {"agree": 7, "disagree": 0}, "on_each_pair's_order": {"agree": 21, "disagree": 0}, "mean_difference": -193.0, "mean_absolute_difference_as_percent_of_the_mean_size": 51.3, "mean_absolute_difference_in_changes_between_members_as_percent_of_their_mean_size": 26.6}, "HSE06 against r²SCAN+rVV10": {"on_each_member's_sign": {"agree": 2, "disagree": 0}, "on_each_pair's_order": {"agree": 1, "disagree": 0}, "mean_difference": -258.0, "mean_absolute_difference_as_percent_of_the_mean_size": 40.4, "mean_absolute_difference_in_changes_between_members_as_percent_of_their_mean_size": 14.2}}}, {"quantity": "the film's gap, in eV", "methods_and_checks": ["Single points, in VASP unless another code is named, on r²SCAN+rVV10 structures that the learned potential PET-MAD searched, at 0 K with static nuclei. One-shot HSE06 is HSE06's energy and levels on r²SCAN+rVV10's orbitals, without self-consistency. The crystals' ionisation energies in HSE06, one-shot or self-consistent, against 9 from photoemission on oxides and GaN: 7% off on average (our mark is 10%), and 3 are too large in size; the changes between them are 71% off (mark 50%), and 24 of 27 go the right way. This missed our marks. A search with twice the effort, from another seed, found a lower form, by over 0.02 J/m², in 0 of 40 bare films that keep their phase. The largest gain was 0.00 J/m², or 0% of their mean surface energy. The records give the forms so found, but a film with no such start may have missed as much. One-shot gaps are wider than self-consistent ones by 10% in TiO2, 32% in CeO2, and within 5% of them in our other compounds that had both."], "members": [{"member": "3 layers", "note": "A film that we count as having left this phase is 0.01 J/m² lower in r²SCAN+rVV10.", "r²SCAN+rVV10": 2.71, "one-shot HSE06": 4.24, "HSE06": 3.85}, {"member": "4 layers", "r²SCAN+rVV10": 2.82, "one-shot HSE06": 4.34, "HSE06": 3.95}, {"member": "6 layers", "r²SCAN+rVV10": 2.68, "one-shot HSE06": 4.2}, {"member": "7 layers", "r²SCAN+rVV10": 2.63, "one-shot HSE06": 4.16}, {"member": "8 layers", "r²SCAN+rVV10": 2.62, "one-shot HSE06": 4.14}, {"member": "9 layers", "r²SCAN+rVV10": 2.6, "one-shot HSE06": 4.12}, {"member": "12 layers", "r²SCAN+rVV10": 2.57, "one-shot HSE06": 4.08}], "agreement": {"margin": 0.05, "all methods": {"on_each_member's_sign": {"agree": 7, "disagree": 0}, "on_each_pair's_order": {"agree": 14, "disagree": 0, "too_close_to_tell": 7}}, "one-shot HSE06 against r²SCAN+rVV10": {"on_each_member's_sign": {"agree": 7, "disagree": 0}, "on_each_pair's_order": {"agree": 14, "disagree": 0, "too_close_to_tell": 7}, "mean_difference": 1.52, "mean_absolute_difference_as_percent_of_the_mean_size": 57.2, "mean_absolute_difference_in_changes_between_members_as_percent_of_their_mean_size": 7.8}, "HSE06 against r²SCAN+rVV10": {"on_each_member's_sign": {"agree": 2, "disagree": 0}, "on_each_pair's_order": {"agree": 1, "disagree": 0}, "mean_difference": 1.14, "mean_absolute_difference_as_percent_of_the_mean_size": 41.0, "mean_absolute_difference_in_changes_between_members_as_percent_of_their_mean_size": 9.1}}}, {"quantity": "the crystal's ionisation energy through the film's faces, as their mean, in eV", "methods_and_checks": ["Single points, in VASP unless another code is named, on r²SCAN+rVV10 structures that the learned potential PET-MAD searched, at 0 K with static nuclei. One-shot HSE06 is HSE06's energy and levels on r²SCAN+rVV10's orbitals, without self-consistency. The crystals' ionisation energies in HSE06, one-shot or self-consistent, against 9 from photoemission on oxides and GaN: 7% off on average (our mark is 10%), and 3 are too large in size; the changes between them are 71% off (mark 50%), and 24 of 27 go the right way. This missed our marks. A search with twice the effort, from another seed, found a lower form, by over 0.02 J/m², in 0 of 40 bare films that keep their phase. The largest gain was 0.00 J/m², or 0% of their mean surface energy. The records give the forms so found, but a film with no such start may have missed as much. One-shot gaps are wider than self-consistent ones by 10% in TiO2, 32% in CeO2, and within 5% of them in our other compounds that had both."], "members": [{"member": "3 layers", "note": "A film that we count as having left this phase is 0.01 J/m² lower in r²SCAN+rVV10.", "r²SCAN+rVV10": 7.07, "one-shot HSE06": 7.76, "HSE06": 7.75}, {"member": "4 layers", "r²SCAN+rVV10": 7.3, "one-shot HSE06": 7.99, "HSE06": 7.98}, {"member": "6 layers", "r²SCAN+rVV10": 7.44, "one-shot HSE06": 8.13}, {"member": "7 layers", "r²SCAN+rVV10": 7.38, "one-shot HSE06": 8.07}, {"member": "8 layers", "r²SCAN+rVV10": 7.41, "one-shot HSE06": 8.1}, {"member": "9 layers", "r²SCAN+rVV10": 7.44, "one-shot HSE06": 8.13}, {"member": "12 layers", "r²SCAN+rVV10": 7.41, "one-shot HSE06": 8.11}], "agreement": {"margin": 0.05, "all methods": {"on_each_member's_sign": {"agree": 7, "disagree": 0}, "on_each_pair's_order": {"agree": 13, "disagree": 0, "too_close_to_tell": 8}}, "one-shot HSE06 against r²SCAN+rVV10": {"on_each_member's_sign": {"agree": 7, "disagree": 0}, "on_each_pair's_order": {"agree": 13, "disagree": 0, "too_close_to_tell": 8}, "mean_difference": 0.691, "mean_absolute_difference_as_percent_of_the_mean_size": 9.4, "mean_absolute_difference_in_changes_between_members_as_percent_of_their_mean_size": 2.1}, "HSE06 against r²SCAN+rVV10": {"on_each_member's_sign": {"agree": 2, "disagree": 0}, "on_each_pair's_order": {"agree": 1, "disagree": 0}, "mean_difference": 0.68, "mean_absolute_difference_as_percent_of_the_mean_size": 9.5, "mean_absolute_difference_in_changes_between_members_as_percent_of_their_mean_size": 0.0}}}, {"quantity": "the mean surface stress, in N/m", "methods_and_checks": ["Single points, in VASP unless another code is named, on r²SCAN+rVV10 structures that the learned potential PET-MAD searched, at 0 K with static nuclei. One-shot HSE06 is HSE06's energy and levels on r²SCAN+rVV10's orbitals, without self-consistency. It hasn't been checked against measurements. A search with twice the effort, from another seed, found a lower form, by over 0.02 J/m², in 0 of 40 bare films that keep their phase. The largest gain was 0.00 J/m², or 0% of their mean surface energy. The records give the forms so found, but a film with no such start may have missed as much."], "members": [{"member": "3 layers", "note": "A film that we count as having left this phase is 0.01 J/m² lower in r²SCAN+rVV10.", "r²SCAN+rVV10": 1.67}, {"member": "4 layers", "r²SCAN+rVV10": 0.9}, {"member": "6 layers", "r²SCAN+rVV10": 1.52}, {"member": "7 layers", "r²SCAN+rVV10": 2.21}, {"member": "8 layers", "r²SCAN+rVV10": 1.76}, {"member": "9 layers", "r²SCAN+rVV10": 2.0}, {"member": "12 layers", "r²SCAN+rVV10": 1.91}]}]}